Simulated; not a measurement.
{"formula": "Sr2ZnUO6", "space_group": "P2_1/c", "property": "lattice thermal conductivity", "of": {"temperature_K": 300}, "method": {"name": "the phonons' Boltzmann equation with three-phonon, four-phonon and isotope scattering, and wave-like tunnelling between branches, on forces from r²SCAN", "program": "The DFT code, phono3py 4.13 and FourPhonon 1.3, with our own scripts for the force constants", "known_error": "In our test of r²SCAN near 300 K on 7 crystals with such strongly damped phonons, it was typically a factor of 1.4 from the measured value, and mostly too low."}, "notes": ["The crystal is taken as perfectly ordered, and any mixing of its elements on one kind of site, as in a solid solution, would usually lower the conductivity, and greatly if their masses differ widely.", "The conductivity is a mean over directions, for the perfect lattice as it is at 0 K, whether or not that survives to this temperature.", "The force constants were fitted to the forces in 70 randomly displaced supercells, with Born charges found by perturbation theory with r²SCAN.", "The strongest bonds set the cubic forces' share, which says little of a loosely held atom.", "The carriers' medians are weighted by the heat that each mode carries, and that of the free path needn't be the product of the other two. These medians follow whichever modes still carry the heat, so more scattering can raise them.", "Branches are counted from the lowest at each wavevector.", "The phonons' mesh has 405 wavevectors, and a listed mode's share of the heat is that of all its equivalent wavevectors together. The modes nearest Γ also stand for the longer waves that the mesh misses, so their shares, and those of the lowest frequencies, depend on the mesh.", "Tunnelling between branches is in the conductivity, and is left out of the shares of the heat and of the medians.", "Wavevectors q are in the reciprocal axes of the conventional cell.", "The vibrations are calculated without spin–orbit coupling, which can shift them with such heavy atoms.", "The remaining notes are on the crystal's structure and ground state.", "Where empty 5f levels set the gap, that in r²SCAN can be far narrower than a hybrid functional's, and we haven't tested it against measurement.", "With spin–orbit coupling a gap in r²SCAN is usually too narrow, so it needn't be nearer the real one than the gap without."], "caution": "Some of these results are doubtful; see the notes after them.", "values": {"conductivity_W_per_m_K": 2.6, "conductivity_by_axis_W_per_m_K": {"a": 2.6, "b": 2.4, "c": 2.7}, "principal_conductivities_W_per_m_K": [2.4, 2.6, 2.8], "isotopically_pure_conductivity_W_per_m_K": 2.6, "conductivity_in_100_nm_grains_W_per_m_K": 2.2, "conductivity_by_axis_within_one_100_nm_grain_W_per_m_K": {"a": 2.2, "b": 2.0, "c": 2.3}, "frequency_below_which_heat_is_carried_in_100_nm_grains_cm-1": {"50%": 73, "90%": 490}, "percent_of_heat_by_the_lowest_three_branches_in_100_nm_grains": 49, "lattice_thermal_diffusivity_mm2_per_s": 1.0, "isochoric_heat_capacity_MJ_per_m3_K": 2.53, "heat_carriers": {"median_free_path_nm": 10, "median_speed_km_per_s": 2.7, "median_lifetime_ps": 4.0, "percent_of_heat_capacity_that_carries_half_the_heat": 1.1}, "frequency_below_which_heat_is_carried_cm-1": {"50%": 59, "90%": 481}, "percent_of_heat_by_frequency_cm-1": {"0 to 100": 67, "100 to 200": 8, "200 to 300": 3, "300 to 400": 4, "400 to 500": 11, "500 to 600": 6, "over 600": 1}, "percent_of_heat_by_branch": {"1": 13, "2": 25, "3": 20, "4": 4, "5": 3, "6": 1, "7 to 60": 34}, "modes_that_carry_the_most_heat": [{"branch": 3, "at": "q = (1/9, 0, 0)", "equivalent_wavevectors": 2, "frequency_cm-1": 41, "speed_km_per_s": 5.1, "lifetime_ps": 16, "percent_of_heat": 3.0}, {"branch": 3, "at": "q = (1/9, 0, −1/5)", "equivalent_wavevectors": 2, "frequency_cm-1": 39, "speed_km_per_s": 5.2, "lifetime_ps": 16, "percent_of_heat": 2.9}, {"branch": 2, "at": "q = (0, 1/9, 0)", "equivalent_wavevectors": 2, "frequency_cm-1": 19, "speed_km_per_s": 3.0, "lifetime_ps": 54, "percent_of_heat": 2.8}, {"branch": 3, "at": "q = (0, 1/9, 1/5)", "equivalent_wavevectors": 4, "frequency_cm-1": 54, "speed_km_per_s": 4.9, "lifetime_ps": 8.3, "percent_of_heat": 2.3}, {"branch": 2, "at": "q = (1/9, 1/9, 0)", "equivalent_wavevectors": 4, "frequency_cm-1": 27, "speed_km_per_s": 2.7, "lifetime_ps": 28, "percent_of_heat": 2.2}, {"branch": 2, "at": "q = (0, 0, 1/5)", "equivalent_wavevectors": 2, "frequency_cm-1": 25, "speed_km_per_s": 3.0, "lifetime_ps": 35, "percent_of_heat": 2.1}, {"branch": 3, "at": "q = (1/9, 1/9, 0)", "equivalent_wavevectors": 4, "frequency_cm-1": 51, "speed_km_per_s": 4.8, "lifetime_ps": 7.3, "percent_of_heat": 1.9}, {"branch": 1, "at": "q = (0, 0, 1/5)", "equivalent_wavevectors": 2, "frequency_cm-1": 23, "speed_km_per_s": 2.8, "lifetime_ps": 34, "percent_of_heat": 1.9}], "heat_capacity_weighted_anharmonic_linewidth_percent_of_frequency": 4.4, "cubic_forces_at_classical_thermal_displacements_percent_of_harmonic": 14, "four_phonon_percent_of_heat_carrying_phonons_scattering": 9, "tunnelling_percent_of_conductivity": 21}, "structure": {"cell": {"a": 5.797, "b": 5.835, "c": 10.01, "beta": 125.14}, "sites": [["Sr", "4e", 0.2407, 0.0356, 0.7484], ["Zn", "2a", 0, 0, 0], ["U", "2d", 0.5, 0, 0.5], ["O", "4e", 0.1769, 0.2097, 0.4618], ["O", "4e", 0.2496, 0.7161, 0.459], ["O", "4e", 0.3279, 0.0189, 0.252]], "relaxed_in": "r²SCAN", "starting_structure": "a calculated one from the Materials Project"}, "ground_state": {"method": "r²SCAN", "program": "dft", "energy_above_hull_meV_per_atom": 35, "magnetic_order": "none"}, "notes_on_the_results": {"notes": ["The direction of the lowest principal value lies along b.", "The conductivity would be 8% higher without four-phonon scattering, and unchanged in the relaxation-time approximation.", "Our own correction for the longest sound waves, which phono3py's mesh samples poorly, gives 11% of the conductivity.", "The grains' walls are taken to scatter every phonon. The conductivity in grains includes 0.54 W/(m K) of tunnelling, which was calculated again with the walls' scattering added to the modes' widths. The values by axis within one grain include tunnelling.", "Tunnelling isn't calculated again for the mean values without four-phonon scattering and with one isotope of each element, but is held at 0.54 W/(m K).", "By the fitted force constants, the lowest optical mode at Γ is 73 cm⁻¹, with 46% of its kinetic energy on U, 40% on Sr and 13% on O; and the lowest mode of the waves that double the cell, at q = (0, 0, 1/2), is 54 cm⁻¹, moving the atoms mostly along a, with 45% of its kinetic energy on U, 32% on Sr and 16% on O. A mode can be low because its atoms are heavy, so these shares needn't show which atom is held most loosely.", "At 300 K its phonons are strongly damped. Heat then also shifts their frequencies, which is left out, and can change the value by a third or more.", "A separate calculation of its harmonic spectrum, by frozen waves, found no imaginary mode at its own wavevectors."]}, "run_times": {"this_property": ["Drawing of randomly displaced supercells: 2 s on 4 vCPUs (AMD EPYC).", "r²SCAN single point, 42 runs: from 44 s (60 atoms, 6 k-points) to 5.4 min (100 atoms, 4 k-points) on 4 vCPUs, summing to 1.7 h.", "r²SCAN single point, 30 runs: from 16 s (60 atoms, 2×2×2 k-mesh) to 77 s (100 atoms, 9 k-points) on 16 vCPUs (AMD EPYC), summing to 18 min.", "r²SCAN single point, 2 runs (100 atoms): 5 s (9 k-points) and 6 s (2×2×2 k-mesh) on one H100 GPU.", "r²SCAN DFPT permittivity and Born charges with their ground state (20 atoms, 60 k-points, 96-point k-mesh for the field's response in a reduced basis): 2.7 min on 16 vCPUs (AMD EPYC).", "phono3py and FourPhonon, phonon Boltzmann transport with three-phonon scattering and randomly sampled four-phonon processes, after a fit of force constants to given forces (20 atoms, 405 three-phonon q-points): 6.6 min on 16 vCPUs (AMD EPYC).", "Together these used 14 vCPU-hours and 11 s of an H100."]}}